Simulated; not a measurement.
{"formula": "Mg(ClO4)2", "space_group": "P2_1/c", "property": "surface energy and band edges", "of": {"face": "(0 1 1)", "termination": "half a plane of O, with Cl at 0.40 Å beneath it as cut"}, "method": {"name": "r²SCAN on a slab, with HSE06 for the band edges that are marked so", "program": "dft"}, "notes": ["The cut leaves half of one plane on each side, and a face that ends in a whole plane can have very different values.", "The cut breaks 7.5 Cl–O (1.41 to 1.45 Å) bonds per nm², for the two new faces together.", "The slab is bare and stoichiometric. A learned potential (PET-OMat) chose its cut and starting positions, from which r²SCAN relaxed it, with its middle held.", "The remaining notes are on the crystal's structure and ground state.", "The gap in r²SCAN is typically 20 to 30% too narrow, by our tests."], "caution": "Some of these results are doubtful; see the notes after them.", "values": {"surface_energy_J_per_m2": null, "ionisation_energy_eV": null, "electron_affinity_eV": null}, "structure": {"cell": {"a": 4.874, "b": 8.482, "c": 7.865, "beta": 119.54}, "sites": [["Mg", "2a", 0, 0, 0], ["Cl", "4e", 0.308, 0.1705, 0.7491], ["O", "4e", 0.0621, 0.1199, 0.7906], ["O", "4e", 0.2765, 0.1606, 0.2158], ["O", "4e", 0.2882, 0.09, 0.5865], ["O", "4e", 0.388, 0.6441, 0.5749]], "relaxed_in": "r²SCAN", "starting_structure": "a measured one from the Crystallography Open Database", "slab": {"atoms": 66, "thickness_A": 16.0, "surface_cell": {"a": 4.87, "b": 10.94, "gamma": 84.8}}}, "ground_state": {"method": "r²SCAN", "program": "dft", "energy_above_hull_meV_per_atom": 83, "magnetic_order": "none"}, "notes_on_the_results": {"notes": ["Relaxing forms new O–O bonds of 1.24 Å, as in O₂ or its anion, but the run has none of the spin that those have. So its figures are unreliable, and none is given as a value."], "on_the_method": {"known_error": "None applies, since it gives no value."}}, "run_times": {"this_property": ["The learned potential PET-OMat, first guess at the structure, which DFT may not use (22 atoms): 10 s on 4 vCPUs (AMD EPYC).", "The learned potential PET-OMat, screening and relaxations of candidate slabs, 3 runs (at most 128 atoms): from 2.1 min (1 face) to 11 min (12 faces) on 16 vCPUs (AMD EPYC), summing to 18 min.", "r²SCAN relaxation in a fixed cell, 12 runs (cell with vacuum): from 20 s (44 atoms, 12 k-points, 6 steps) to 90 s (66 atoms, 32 k-points, 7 steps) on 16 vCPUs (AMD EPYC), summing to 9.4 min.", "r²SCAN single point, 15 runs: from 11 s (44 atoms, 6 k-points, cell with vacuum) to 2.5 min (66 atoms, 84 k-points, cell with vacuum) on 16 vCPUs, summing to 11 min.", "r²SCAN single point, 5 runs: from 13 s (22 atoms, 60 k-points) to 22 s (44 atoms, 6 k-points, cell with vacuum) on 4 vCPUs, summing to 90 s.", "r²SCAN single point with band energies, 5 runs (66 atoms, cell with vacuum): from 54 s (15 k-points, bands at 22 k-points) to 2.4 min (60 k-points, bands at 22 k-points) on 16 vCPUs, summing to 7.8 min.", "r²SCAN single point with band energies, 2 runs (22 atoms, bands at 1 k-point): 10 s (20 k-points) and 10 s (24 k-points) on 4 vCPUs (Intel Xeon).", "HSE06 single point with band energies (22 atoms, 20 k-points, bands at 1 k-point): 13 s on 16 vCPUs (AMD EPYC).", "HSE06 single point, 5 runs (44 atoms, cell with vacuum): from 42 s (6 k-points) to 1.7 min (10 k-points) on 16 vCPUs, summing to 6.0 min.", "Together these used 14 vCPU-hours.", "These runs were for 5 cuts of its faces together."]}}